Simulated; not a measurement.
{"material": "amorphous Al₃O₃N", "defect": "interstitial N", "method": "These results are calculated by density functional theory, in the hybrid HSE06 unless a key names another functional. The film is modelled by 6 periodic cells, with no surface, which were chosen from 12 for a low energy and a wide gap. First the learned potential PET-MAD-S 1.6 quenched them from the melt at about 60 K/ps, with springs to keep hot anions from pairing. r²SCAN then aged each by keeping whichever of over 100 local disturbances lowered it, and r²SCAN+rVV10 relaxed it to zero stress. Plain r²SCAN then relaxed its atoms once more. Each site is a random hollow of a cell. The film only relaxes about the defect, and isn't melted or annealed with it. The search can move the defect by a bond or more, and to another place at each charge. Our plane-wave PAW DFT code relaxed each charge at fixed volume and spin, first in r²SCAN (500 eV) from distorted starts and from the neighbouring charges' structures, and then in HSE06 (450 eV) from the best of those, at the k-point (¼, ¼, ¼), with Γ too for the band edges. Spin–orbit coupling and zero-point motion are left out. Charged cells have Kumagai and Oba's correction, and vertical levels that of Gake et al., both in our own code, with the film's dielectric constants from perturbation theory in r²SCAN, at Γ in one to three of its cells.", "known_error": "In our tests, mostly on vacancies, H and main-group guests in oxides and nitrides, a site's thermodynamic level in HSE06 moved by 0.05 eV in VASP at the same structures (root mean square), by 0.2 in a cell four times as large, and by 0.2 with 60% more starts, which moved a mean of six sites by 0.1. Most hardly moved, and a few by 1 eV or more. Those starts moved HSE06's vertical levels by 0.4 eV, and formation energies in both HSE06 and r²SCAN by 0.2, apart from two sites in Si₃N₄. Where we compared them, HSE06's gaps of such cells lay from about 1.5 eV under measured ones (SiO₂ and AlN) to about 1 over (Nb₂O₅), so whether a level near an edge is in a real film's gap isn't settled.", "check_against_measurements": "We found no measured level of an identified defect in an amorphous nitride. In HSE06, eleven vertical levels in amorphous oxides were 0.9 eV from measured absorption, photoemission and detrapping energies (root mean square), which misses our bar of 0.6, though an absorption also has the attraction that these leave out. The error in a change was 1.2 eV, against 2.1 for predicting none. HSE06's thermodynamic levels in two silicate glasses failed against redox potentials in melts: under 80% of pairs were in order, and changes were worse than predicting none. A melt compensates each charge and these cells don't, and the errors follow the defect's charge, by about 1 eV for each unit.", "definitions": "A level is the Fermi level at which two relaxed charges are equal in energy, whatever barrier lies between them. A vertical level keeps the atoms of its first charge, and has no attraction between electron and hole. Each method's edges are its own highest filled and lowest empty levels of the same cell with nothing added. They can be tail states, and they and the film's own traps can lie on the miscoordinated atoms that a fast quench leaves. U is the level at which a charge gains an electron less that at which it loses one. It is given only at sites where every carrier is on or beside the defect, so its mean needn't be the difference of the mean levels. A carrier counts as spread if under about half of it lies in a sphere of 15 atoms' volume. So small a cell can't hold a shallow, hydrogen-like state. A state with no unpaired electron is spin-restricted. Each method has its own state of each charge, which is the lowest that it found, except that one with a spread carrier has to be 0.7 eV lower to count, and one with a carrier trapped elsewhere 0.5 eV. Charges that weren't tried can be lower, as the film itself can trap further carriers. A bond is any contact within 0.45 Å of the covalent radii's sum that no third atom bridges at over 80°. Formation energies have the Fermi level at the method's own valence edge, and exchange atoms with N₂ molecules. They leave out what the glass itself gained, where undoing the defect shows a gain. An atom's spin or share is that in its Voronoi cell.", "charges_tried": ["+1", "0", "−1", "−2", "−3"], "site": "1 of 6", "place_angstrom": [4.26, 6.04, 3.85], "the_host_cells_atoms_by_number_of_bonds_in_r2scan": {"Al": {"4": 28, "5": 18, "6": 2}, "N": {"4": 16}, "O": {"3": 42, "4": 6}}, "structure_before_relaxing_made_from_the_r2scan_host": {"lattice_angstrom": [[10.774, 0.157, -0.122], [0.156, 10.521, -0.106], [-0.125, -0.107, 10.393]], "positions_angstrom": {"Al1": [5.99, 8.97, 6.45], "Al2": [10.01, 6.45, 3.83], "Al3": [9.03, 1.43, 5.79], "Al4": [8.91, 4.78, 9.29], "Al5": [5.64, 1.36, 5.29], "Al6": [7.68, 0.82, 0.96], "Al7": [2.91, 2.69, 2.61], "Al8": [1.27, 5.14, 8.08], "Al9": [4.89, 2.21, 9.53], "Al10": [9.44, 9.03, 2.05], "Al11": [3.37, 8.53, 4.75], "Al12": [6.07, 7.65, 3.89], "Al13": [5.68, 3.26, 1.41], "Al14": [7.52, 6.14, 5.97], "Al15": [10.36, 1.23, 1.78], "Al16": [0.39, 3.53, 4.42], "Al17": [7.42, 10.26, 3.69], "Al18": [6.94, 5.5, 3.08], "Al19": [7.24, 8.26, 1.04], "Al20": [1.81, 1.63, 10.02], "Al21": [9.11, 9.63, 8.13], "Al22": [4.69, 8.65, 9.72], "Al23": [5.06, 0.33, 1.96], "Al24": [8.85, 3.89, 2.1], "Al25": [1.78, 0.96, 4.71], "Al26": [5.54, 5.31, 9.24], "Al27": [4.84, 6.03, 6.11], "Al28": [10.25, 7.15, 7.22], "Al29": [6.33, 3.28, 6.9], "Al30": [2.38, 6.76, 10.2], "Al31": [2.74, 8.06, 7.6], "Al32": [7.39, 7.44, 8.73], "Al33": [1.24, 9.18, -0.06], "Al34": [1.91, 7.12, 2.56], "Al35": [1.87, 6.08, 5.5], "Al36": [10.3, 6.59, 0.78], "Al37": [6.49, 0.01, 8.87], "Al38": [3.19, 3.37, 5.77], "Al39": [1.0, 2.23, 6.86], "Al40": [0.38, 3.56, 1.07], "Al41": [0.56, 10.11, 7.22], "Al42": [9.68, 1.63, 9.02], "Al43": [9.36, 4.03, 6.96], "Al44": [2.33, 10.33, 2.22], "Al45": [8.98, 8.81, 5.14], "Al46": [3.57, 0.42, 7.5], "Al47": [3.39, 4.56, 0.68], "Al48": [4.64, 7.42, 1.71], "N49": [1.4, 6.79, 7.15], "N50": [10.15, 3.0, 5.73], "N51": [7.06, 8.84, 4.82], "N52": [2.11, 2.83, 4.29], "N53": [2.14, 3.19, 0.93], "N54": [9.74, 4.83, 0.56], "N55": [3.16, 6.29, 1.48], "N56": [6.66, 8.75, 9.76], "N57": [10.15, 5.36, 7.97], "N58": [4.9, 3.92, 10.24], "N59": [5.91, 1.47, 0.71], "N60": [2.81, 8.33, 9.42], "N61": [6.42, 7.02, 2.15], "N62": [4.21, 7.85, 6.32], "N63": [7.74, 9.84, 1.96], "N64": [6.2, 5.98, 4.72], "O65": [4.31, 3.71, 2.37], "O66": [7.42, 9.76, 7.37], "O67": [1.89, 8.7, 1.81], "O68": [4.75, -0.51, 8.6], "O69": [4.79, 9.22, 1.15], "O70": [10.84, 9.83, 8.81], "O71": [1.8, 3.84, 6.99], "O72": [7.35, 5.7, 9.3], "O73": [8.72, 5.33, 3.31], "O74": [2.31, 5.14, 9.49], "O75": [9.72, 8.23, 3.62], "O76": [10.38, 10.09, 1.11], "O77": [4.94, 2.91, 5.73], "O78": [0.61, 7.18, 10.34], "O79": [9.13, 6.86, 5.64], "O80": [7.71, 4.49, 6.58], "O81": [4.86, 6.79, 9.92], "O82": [5.05, 10.56, 6.09], "O83": [8.79, 0.1, 4.65], "O84": [4.45, 8.07, 3.44], "O85": [2.8, 10.04, 4.12], "O86": [5.85, 0.78, 3.61], "O87": [10.16, 8.96, 6.5], "O88": [1.85, 0.24, 0.53], "O89": [3.33, 1.58, 9.03], "O90": [7.06, 4.02, 2.12], "O91": [2.33, 9.75, 7.17], "O92": [3.51, 1.04, 2.34], "O93": [2.07, 7.37, 4.32], "O94": [0.46, 5.27, 4.8], "O95": [2.72, 1.62, 6.4], "O96": [0.7, 1.71, 8.53], "O97": [9.4, 0.74, 7.43], "O98": [7.26, 1.95, 5.84], "O99": [10.54, 3.45, 2.64], "O100": [5.31, 4.86, 7.5], "O101": [0.86, 0.83, 3.06], "O102": [0.33, 6.33, 2.46], "O103": [8.96, 7.67, 1.02], "O104": [6.68, 7.24, 7.11], "O105": [3.39, 5.18, 5.51], "O106": [10.62, 2.14, 0.23], "O107": [0.5, 0.65, 5.9], "O108": [8.19, 0.52, 9.65], "O109": [8.87, 3.16, 8.53], "O110": [6.04, 1.97, 8.24], "O111": [8.69, 1.96, 1.89], "O112": [9.06, 7.84, 8.43], "N113": [4.26, 6.04, 3.85]}}, "gap_in_hse06_ev": 4.67, "gap_in_r2scan_ev": 3.72, "levels": [{"charges": "+1/0", "above_valence_edge_in_hse06_ev": 1.3, "below_conduction_edge_in_hse06_ev": 3.37, "above_valence_edge_in_r2scan_ev": 0.59}, {"charges": "0/−1", "above_valence_edge_in_hse06_ev": 2.82, "below_conduction_edge_in_hse06_ev": 1.84, "above_valence_edge_in_r2scan_ev": 2.06}, {"charges": "−1/−2", "above_valence_edge_in_hse06_ev": 2.7, "below_conduction_edge_in_hse06_ev": 1.97, "above_valence_edge_in_r2scan_ev": 1.82, "notes_on_hse06": ["Here neither charge is the lowest anywhere in the gap."]}, {"charges": "−2/−3", "above_valence_edge_in_hse06_ev": 2.56, "below_conduction_edge_in_hse06_ev": 2.11, "above_valence_edge_in_r2scan_ev": 1.9}, {"charges": "0/−2", "above_valence_edge_in_hse06_ev": 2.76, "below_conduction_edge_in_hse06_ev": 1.91, "above_valence_edge_in_r2scan_ev": 1.94}, {"charges": "−1/−3", "above_valence_edge_in_hse06_ev": 2.63, "below_conduction_edge_in_hse06_ev": 2.04, "above_valence_edge_in_r2scan_ev": 1.86}, {"charges": "0/−3", "above_valence_edge_in_hse06_ev": 2.69, "below_conduction_edge_in_hse06_ev": 1.97, "above_valence_edge_in_r2scan_ev": 1.93}], "vertical_levels": [{"from_charge": "+1", "to_charge": "0", "above_valence_edge_in_hse06_ev": 2.99, "below_conduction_edge_in_hse06_ev": 1.68}, {"from_charge": "0", "to_charge": "+1", "above_valence_edge_in_hse06_ev": -0.42, "below_conduction_edge_in_hse06_ev": 5.09, "notes_on_hse06": ["Here it lies within the valence band."]}, {"from_charge": "0", "to_charge": "−1", "above_valence_edge_in_hse06_ev": 4.24, "below_conduction_edge_in_hse06_ev": 0.43}, {"from_charge": "−1", "to_charge": "0", "above_valence_edge_in_hse06_ev": 1.32, "below_conduction_edge_in_hse06_ev": 3.35}, {"from_charge": "−2", "to_charge": "−1", "above_valence_edge_in_hse06_ev": 0.25, "below_conduction_edge_in_hse06_ev": 4.42}, {"from_charge": "−2", "to_charge": "−3", "above_valence_edge_in_hse06_ev": 4.43, "below_conduction_edge_in_hse06_ev": 0.23}, {"from_charge": "−3", "to_charge": "−2", "above_valence_edge_in_hse06_ev": 0.95, "below_conduction_edge_in_hse06_ev": 3.72}], "u_by_charge_in_hse06_ev": {"0": 1.52, "−1": -0.13, "−2": -0.14}, "gained_by_the_glass_itself_in_hse06_ev": 0.15, "gained_by_the_glass_itself_in_r2scan_ev": 0.15, "states_in_hse06": [{"charge": "+1", "unpaired_electrons": 2, "carriers": "on or beside the defect", "lowest_of_the_charges_tried_at_fermi_levels": "below 1.30 eV", "formation_energy_in_hse06_ev": 2.02, "formation_energy_in_r2scan_ev": 2.63, "correction_included_in_hse06_ev": 0.34, "bonds_of_the_added_N": "N at 1.28, Al at 1.89, Al at 1.92, Al at 2.04 Å", "N_atoms_that_moved_over_1.2_angstrom_and_may_have_moved_the_defect": 1, "new_bonds_between_anions": ["N55–N113 at 1.28 Å"], "atoms_with_most_spin": [{"atom": "N55", "spin": 1.25, "from_the_added_atom_angstrom": 1.3, "bonds": "N at 1.28, Al at 1.91 Å"}, {"atom": "N113", "spin": 0.46}], "other_minima": [{"uncorrected_energy_over_this_in_hse06_ev": 0.11, "unpaired_electrons": 0}, {"uncorrected_energy_over_this_in_hse06_ev": 0.11, "unpaired_electrons": 2}], "unpaired_electrons_tried_in_either_method": [0, 2], "starts": {"HSE06": 3, "r²SCAN": 25}, "largest_force_ev_per_angstrom": 0.018, "relaxed_positions_of_atoms_that_moved_over_0.15_angstrom": {"Al6": [7.85, 0.74, 1.06], "Al7": [3.02, 2.58, 2.6], "Al10": [10.12, 9.04, 2.15], "Al11": [3.46, 8.64, 4.8], "Al15": [10.21, 1.56, 2.0], "Al19": [7.43, 8.34, 1.11], "Al20": [1.76, 1.47, 10.03], "Al23": [5.23, 0.26, 1.94], "Al24": [8.8, 4.02, 2.02], "Al30": [2.68, 6.74, 10.07], "Al33": [1.41, 9.06, -0.45], "Al34": [1.68, 7.34, 2.77], "Al47": [3.32, 4.21, 0.32], "Al48": [4.8, 7.71, 1.83], "N53": [2.13, 2.99, 0.9], "N55": [3.22, 5.52, 1.69], "N59": [5.98, 1.4, 0.56], "N60": [2.89, 8.32, 9.27], "N63": [7.19, 9.93, 1.97], "O65": [4.5, 3.42, 2.44], "O67": [1.16, 8.86, 2.14], "O69": [4.57, 9.25, 1.04], "O76": [9.7, 10.53, 1.47], "O78": [0.83, 7.19, 10.38], "O81": [4.62, 6.65, 9.99], "O84": [4.58, 8.27, 3.52], "O86": [5.81, 0.91, 3.7], "O88": [1.73, 0.03, 0.5], "O90": [7.03, 4.25, 1.86], "O92": [3.53, 0.9, 2.25], "O103": [9.21, 7.91, 1.07], "O111": [8.51, 2.21, 1.92], "N113": [3.12, 6.79, 1.69]}}, {"charge": "0", "unpaired_electrons": 1, "carriers": "on or beside the defect", "lowest_of_the_charges_tried_at_fermi_levels": "above 1.30 eV and below 2.69 eV", "formation_energy_in_hse06_ev": 3.32, "formation_energy_in_r2scan_ev": 3.23, "bonds_of_the_added_N": "N at 1.41, Al at 1.81, Al at 1.83, Al at 1.88 Å", "N_atoms_that_moved_over_1.2_angstrom_and_may_have_moved_the_defect": 1, "new_bonds_between_anions": ["N55–N113 at 1.41 Å"], "atoms_with_most_spin": [{"atom": "N55", "spin": 0.72, "from_the_added_atom_angstrom": 1.4, "bonds": "N at 1.41, Al at 1.90, Al at 2.02 Å"}, {"atom": "N113", "spin": 0.17}], "other_minima": [{"uncorrected_energy_over_this_in_hse06_ev": 0.25, "unpaired_electrons": 1}], "unpaired_electrons_tried_in_either_method": [1, 3], "starts": {"HSE06": 2, "r²SCAN": 28}, "largest_force_ev_per_angstrom": 0.018, "relaxed_positions_of_atoms_that_moved_over_0.15_angstrom": {"Al6": [7.87, 0.73, 1.07], "Al7": [2.94, 2.52, 2.58], "Al10": [10.17, 8.97, 2.15], "Al12": [6.2, 7.75, 3.97], "Al13": [5.76, 3.17, 1.3], "Al15": [10.21, 1.53, 2.01], "Al19": [7.42, 8.35, 1.12], "Al20": [1.8, 1.45, 10.03], "Al23": [5.23, 0.26, 1.92], "Al30": [2.76, 6.72, 10.05], "Al33": [1.39, 9.02, -0.42], "Al37": [6.51, -0.06, 9.07], "Al47": [3.36, 4.26, 0.6], "Al48": [4.77, 7.75, 1.88], "N51": [7.1, 8.95, 4.93], "N53": [2.1, 2.96, 0.89], "N55": [2.83, 5.59, 1.87], "N59": [5.97, 1.41, 0.54], "N60": [2.86, 8.33, 9.26], "N63": [7.18, 9.94, 1.98], "O65": [4.35, 3.48, 2.26], "O67": [1.2, 8.78, 2.16], "O69": [4.61, 9.26, 1.0], "O76": [9.71, 10.49, 1.52], "O78": [0.78, 7.18, 10.35], "O81": [4.67, 6.68, 9.69], "O84": [4.62, 8.35, 3.54], "O86": [5.83, 0.95, 3.68], "O88": [1.72, 0.01, 0.52], "O89": [3.32, 1.42, 9.04], "O90": [7.0, 4.21, 1.94], "O92": [3.52, 0.87, 2.27], "O103": [9.18, 7.91, 1.06], "O111": [8.51, 2.19, 1.95], "N113": [3.22, 6.89, 1.51]}}, {"charge": "−1", "unpaired_electrons": 0, "carriers": "on or beside the defect", "formation_energy_in_hse06_ev": 6.15, "formation_energy_in_r2scan_ev": 5.28, "correction_included_in_hse06_ev": 0.09, "bonds_of_the_added_N": "N at 1.56, Al at 1.77, Al at 1.82, Al at 1.83 Å", "N_atoms_that_moved_over_1.2_angstrom_and_may_have_moved_the_defect": 1, "new_bonds_between_anions": ["N55–N113 at 1.56 Å"], "other_minima": [{"uncorrected_energy_over_this_in_hse06_ev": 0.09, "unpaired_electrons": 0}, {"uncorrected_energy_over_this_in_hse06_ev": 0.32, "unpaired_electrons": 0}], "unpaired_electrons_tried_in_either_method": [0, 2], "starts": {"HSE06": 3, "r²SCAN": 28}, "largest_force_ev_per_angstrom": 0.039, "relaxed_positions_of_atoms_that_moved_over_0.15_angstrom": {"Al6": [7.9, 0.71, 1.1], "Al7": [3.04, 2.55, 2.6], "Al10": [10.21, 8.93, 2.16], "Al12": [6.22, 7.74, 3.98], "Al15": [10.25, 1.52, 1.99], "Al19": [7.43, 8.35, 1.14], "Al20": [1.82, 1.43, 10.04], "Al23": [5.23, 0.24, 1.93], "Al30": [2.67, 6.72, 10.09], "Al33": [1.39, 9.02, -0.38], "Al37": [6.5, -0.1, 9.14], "Al47": [3.25, 4.34, 0.52], "Al48": [4.78, 7.71, 1.9], "N51": [7.11, 8.94, 4.96], "N53": [2.17, 2.92, 0.9], "N55": [2.66, 5.49, 1.8], "N56": [6.67, 8.63, 9.85], "N59": [5.99, 1.39, 0.53], "N60": [2.84, 8.32, 9.27], "N61": [6.51, 7.12, 2.21], "N63": [7.19, 9.94, 1.99], "O65": [4.55, 3.34, 2.51], "O66": [7.4, 9.79, 7.52], "O67": [1.23, 8.74, 2.11], "O68": [4.82, -0.64, 8.53], "O69": [4.64, 9.23, 1.02], "O76": [9.74, 10.47, 1.53], "O78": [0.76, 7.16, 10.32], "O81": [4.71, 6.7, 9.62], "O84": [4.65, 8.36, 3.55], "O86": [5.83, 0.91, 3.7], "O88": [1.73, 0.01, 0.52], "O89": [3.34, 1.41, 9.05], "O90": [7.05, 4.23, 1.88], "O92": [3.53, 0.84, 2.29], "O102": [0.14, 6.45, 2.51], "O103": [9.18, 7.91, 1.04], "O110": [5.99, 2.12, 8.18], "O111": [8.54, 2.18, 1.95], "N113": [3.28, 6.88, 1.45]}}, {"charge": "−2", "unpaired_electrons": 1, "carriers": "on or beside the defect", "formation_energy_in_hse06_ev": 8.84, "formation_energy_in_r2scan_ev": 7.1, "correction_included_in_hse06_ev": 0.29, "bonds_of_the_added_N": "Al at 1.84, Al at 1.85, Al at 1.86, Al at 1.99 Å", "N_atoms_that_moved_over_1.2_angstrom_and_may_have_moved_the_defect": 2, "atoms_with_most_spin": [{"atom": "N55", "spin": 0.79, "from_the_added_atom_angstrom": 2.8, "bonds": "Al at 1.82, Al at 1.90, Al at 2.02 Å"}], "unpaired_electrons_tried_in_either_method": [1], "starts": {"HSE06": 1, "r²SCAN": 33}, "largest_force_ev_per_angstrom": 0.039, "relaxed_positions_of_atoms_that_moved_over_0.15_angstrom": {"Al2": [9.92, 6.54, 3.92], "Al6": [7.86, 0.62, 1.03], "Al7": [2.97, 2.53, 2.55], "Al10": [10.31, 8.83, 2.11], "Al13": [5.76, 3.14, 1.34], "Al15": [10.2, 1.47, 1.93], "Al16": [0.56, 3.66, 4.16], "Al19": [7.39, 8.33, 1.13], "Al23": [5.21, 0.18, 1.88], "Al33": [1.39, 9.06, -0.25], "Al34": [1.92, 6.39, 2.62], "Al37": [6.47, 0.0, 9.03], "Al40": [0.54, 3.63, 1.23], "Al44": [2.29, 10.29, 2.08], "N53": [2.25, 3.01, 0.83], "N55": [1.36, 4.65, 2.6], "N59": [5.9, 1.37, 0.53], "N63": [7.12, 9.91, 1.99], "O67": [1.28, 8.84, 1.7], "O68": [4.77, -0.65, 8.51], "O69": [4.57, 9.13, 1.05], "O75": [9.73, 8.34, 3.74], "O76": [9.69, 10.4, 1.56], "O78": [0.67, 7.03, 10.25], "O81": [4.91, 6.76, 9.7], "O85": [2.64, 9.9, 4.04], "O86": [5.87, 0.99, 3.7], "O88": [1.9, 0.13, 0.39], "O92": [3.58, 0.86, 2.32], "O93": [2.17, 7.16, 4.2], "O99": [10.3, 3.17, 2.71], "O102": [0.15, 6.71, 2.49], "O103": [9.12, 7.88, 1.02], "O111": [8.46, 2.13, 1.68], "N113": [3.3, 6.31, 1.4]}}, {"charge": "−3", "unpaired_electrons": 0, "lowest_of_the_charges_tried_at_fermi_levels": "above 2.69 eV", "formation_energy_in_hse06_ev": 11.4, "formation_energy_in_r2scan_ev": 9.0, "correction_included_in_hse06_ev": 0.92, "bonds_of_the_added_N": "Al at 1.84, Al at 1.84, Al at 1.86, Al at 2.01 Å", "N_atoms_that_moved_over_1.2_angstrom_and_may_have_moved_the_defect": 2, "unpaired_electrons_tried_in_either_method": [0], "starts": {"HSE06": 2, "r²SCAN": 16}, "largest_force_ev_per_angstrom": 0.041, "relaxed_positions_of_atoms_that_moved_over_0.15_angstrom": {"Al6": [7.8, 0.64, 1.03], "Al10": [10.31, 8.86, 2.1], "Al11": [3.3, 8.4, 4.64], "Al15": [10.15, 1.49, 1.91], "Al16": [0.62, 3.66, 4.1], "Al19": [7.38, 8.35, 1.14], "Al20": [1.89, 1.53, 9.87], "Al25": [1.67, 0.83, 4.56], "Al33": [1.37, 9.07, -0.25], "Al34": [1.94, 6.15, 2.66], "Al40": [0.61, 3.61, 1.21], "Al44": [2.28, 10.35, 2.01], "N52": [2.15, 2.62, 4.38], "N53": [2.26, 2.98, 0.65], "N55": [1.6, 4.4, 2.61], "N59": [5.89, 1.39, 0.56], "N63": [7.08, 9.92, 2.0], "O67": [1.23, 8.91, 1.64], "O68": [4.8, -0.71, 8.46], "O69": [4.54, 9.16, 1.05], "O75": [9.77, 8.34, 3.74], "O76": [9.63, 10.41, 1.58], "O78": [0.65, 7.04, 10.23], "O81": [4.96, 6.79, 9.62], "O85": [2.58, 9.85, 4.01], "O86": [5.85, 0.99, 3.7], "O88": [1.92, 0.13, 0.32], "O89": [3.43, 1.42, 8.96], "O93": [2.21, 7.06, 4.19], "O96": [0.72, 1.56, 8.43], "O99": [10.27, 3.17, 2.72], "O101": [0.86, 0.85, 2.9], "O102": [0.22, 6.68, 2.48], "O103": [9.12, 7.88, 1.06], "O111": [8.43, 2.15, 1.67], "N113": [3.29, 6.32, 1.39]}}]}